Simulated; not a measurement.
{"material": "TiNi₃ on c-BN(001)", "family": "contacts to nitride semiconductors", "design": {"semiconductor": "c-BN", "face": "(001)", "contact": "TiNi3"}, "name": "TiNi₃ on c-BN(001)", "semiconductor": "c-BN", "semiconductor_face": "(001)", "contact": "TiNi3", "contact_structure": "relaxed from COD 1010452", "contact_space_group": "P6_3/mmc", "spin": "none, so any magnetic order is left out", "terminating_element": null, "segregated_element": null, "method": "Periodic cells of alternating semiconductor and contact, each with two interfaces and its own orientation of the contact, which takes the strain. The learned potential PET-MAD chose each cell's endings and arrangement. Our DFT code then relaxed all but the semiconductor's middle in r²SCAN (PAW, 480 eV). A barrier joins r²SCAN's Fermi level to the bulk's HSE06 band edges through the electrostatic potential in that middle, with spin–orbit coupling in the valence edge. It and the interface energy are means of the cell's two interfaces. The interface energy is against the bulk semiconductor and the strained contact, whose strain energy is the learned potential's, at the chemical potentials given, which are in the middle of any range that is left free, and against the pure element for any added atoms. That with no reservoir has each cell at the potentials that favour it least, of those that the two crystals allow. A relaxation has settled once its forces are under 0.12 eV/Å and the next step promises under 0.03 eV, or once they are under 0.35 eV/Å and two steps have gained under 0.03 eV.", "check_against_measurements": {"summary": "This method failed its comparison with measurements on such contacts. Against published electron barriers of 13 contacts on GaN and AlN, it was 1.16 eV off (root mean square), though studies of n-type and p-type layers differ by more than that among themselves. Within one study, the difference between two contacts was 1.00 eV off, which is worse than the 0.42 eV of predicting none. AlGaN₂, BN, most compounds and interface energies are unchecked. That comparison came before the search was made to favour stoichiometric faces, and a rerun of most of its cases was still worse than predicting none. The calculated gaps of GaN and AlN are 3.15 and 5.61 eV, against a measured 3.43 (Liu et al., MRS Proceedings) and 6.02 (Physical Review B 82, 075208, 2010). So these values are this method's, and aren't known to be a real contact's.", "properties": {}}, "notes": ["with one cell, the barrier is that of the arrangement found, and another search could give a different one", "every interface is clean and at 0 K; the search lets the outer 3 to 4 Å of each crystal mix, which for a reactive metal can take up most or all of the contact, as that may be only 11 Å thick", "the search is short and can miss the lowest arrangement, and the barriers have no image lowering or band bending", "the k-mesh is shifted to leave out the zone's centre, so states at a band's very edge aren't sampled; a negative barrier means that the Fermi level lies in the band, and its size is rough", "VASP supplied the band edges' small steps from the k-mesh to the true extrema, and the spin–orbit shift", "in choosing the cells, any more or less N than a stoichiometric face has was priced at whichever end of the semiconductor's range of chemical potentials favours it least"], "electron_barrier_eV": 3.62, "hole_barrier_eV": 2.16, "hse06_band_gap_eV": 5.78, "interface_energy_J_per_m2": 4.01, "interface_energy_with_no_reservoir_J_per_m2": 4.45, "values_are": "means over the cells", "cells_without_a_result": 0, "barrier_standard_error_eV": 0.27, "barrier_standard_error_is": "from the 0.27 eV by which such a contact's cells usually scatter", "chemical_potentials_against_the_elements_eV": {"B": -1.32, "N": -1.32, "Ti": -0.94, "Ni": -0.31}, "cells": [{"contact_face": "(10-10)", "contact_strains_percent": [1.1, -7.0], "area_angstrom2": 39.2, "formula": "B58N58Ni38Ti15", "electron_barrier_eV": 3.62, "hole_barrier_eV": 2.16, "interface_energy_J_per_m2": 4.01, "rough_electron_barriers_at_the_semiconductors_upper_and_lower_faces_from_the_field_in_its_middle_eV": [3.38, 3.85], "k_mesh": [6, 4, 1], "largest_force_eV_per_angstrom": 0.239, "relaxation_settled": true, "thickest_mixed_layer_angstrom": 0.6, "contact_atoms": 53, "contact_atoms_over_3.6_angstrom_from_the_semiconductors": 37, "structure_from_the_learned_potential": {"lattice_angstrom": [[5.11, 0.0, 0.0], [0.0, 7.665, 0.0], [-0.043, -0.295, 33.431]], "species": ["Ti", "Ni", "Ni", "Ni", "Ni", "Ni", "Ni", "Ni", "Ti", "B", "Ti", "Ti", "Ni", "N", "N", "N", "N", "B", "B", "B", "B", "B", "B", "N", "N", "N", "N", "N", "N", "B", "B", "B", "B", "B", "B", "N", "N", "N", "N", "N", "N", "B", "B", "B", "B", "B", "B", "N", "N", "N", "N", "N", "N", "B", "B", "B", "B", "B", "B", "N", "N", "N", "N", "N", "N", "B", "B", "B", "B", "B", "B", "N", "N", "N", "N", "N", "N", "B", "B", "B", "B", "B", "B", "N", "N", "N", "N", "N", "N", "B", "B", "B", "B", "B", "B", "N", "N", "N", "N", "N", "N", "B", "B", "B", "B", "B", "B", "N", "N", "N", "N", "N", "N", "B", "B", "B", "B", "B", "B", "N", "N", "N", "N", "N", "N", "B", "B", "B", "Ti", "Ti", "Ni", "Ni", "Ni", "Ni", "Ti", "Ni", "Ni", "Ti", "Ni", "Ni", "Ni", "Ni", "Ni", "Ni", "Ti", "Ni", "Ni", "Ti", "Ni", "Ti", "Ni", "Ni", "Ni", "Ti", "Ni", "Ni", "Ni", "Ni", "Ni", "Ni", "Ti", "Ni", "Ni", "Ti", "Ni", "Ti", "Ni", "Ni", "Ni"], "cartesian_positions_angstrom": [[3.837, 5.311, -11.952], [1.308, 5.386, -11.706], [2.633, 7.343, -11.279], [0.104, 3.395, -11.222], [0.04, 7.303, -11.22], [2.518, 3.401, -11.192], [3.878, 1.55, -10.849], [4.872, 5.379, -9.769], [1.293, 1.202, -9.804], [3.928, 0.155, -9.583], [2.314, 6.012, -9.283], [3.825, 3.144, -9.082], [1.271, 3.291, -8.933], [1.332, 0.017, -8.19], [3.826, 0.007, -8.172], [3.789, 4.951, -8.124], [1.256, 5.021, -8.021], [0.033, 7.636, -7.331], [2.562, 0.037, -7.282], [5.082, 5.085, -7.222], [2.544, 5.074, -7.158], [4.874, 2.569, -7.148], [2.785, 2.589, -7.137], [-0.001, 1.266, -6.363], [5.104, 6.385, -6.354], [2.556, 1.294, -6.338], [2.562, 6.402, -6.318], [5.091, 3.82, -6.269], [2.559, 3.828, -6.252], [1.271, 1.282, -5.438], [1.272, 6.395, -5.429], [3.839, 6.397, -5.427], [3.836, 1.263, -5.417], [1.268, 3.814, -5.385], [3.835, 3.834, -5.356], [1.274, 0.004, -4.528], [3.831, 0.0, -4.519], [1.27, 5.113, -4.512], [1.276, 2.54, -4.504], [3.836, 5.119, -4.497], [3.835, 2.541, -4.495], [2.553, 0.004, -3.618], [2.555, 2.544, -3.6], [2.552, 5.116, -3.611], [5.109, 0.003, -3.62], [5.112, 2.544, -3.6], [5.112, 5.119, -3.605], [2.555, 1.278, -2.71], [2.555, 3.832, -2.71], [2.555, 6.387, -2.71], [5.11, 1.278, -2.71], [5.11, 3.832, -2.71], [5.11, 6.387, -2.71], [3.832, 6.387, -1.807], [3.832, 1.278, -1.807], [3.832, 3.832, -1.807], [1.278, 6.387, -1.807], [1.278, 1.278, -1.807], [1.278, 3.832, -1.807], [3.832, 7.665, -0.903], [3.832, 2.555, -0.903], [3.832, 5.11, -0.903], [1.278, 7.665, -0.903], [1.278, 2.555, -0.903], [1.278, 5.11, -0.903], [0.0, 5.11, 0.0], [0.0, 0.0, 0.0], [0.0, 2.555, 0.0], [2.555, 5.11, 0.0], [2.555, 0.0, 0.0], [2.555, 2.555, 0.0], [0.0, 6.387, 0.903], [0.0, 1.278, 0.903], [0.0, 3.832, 0.903], [2.555, 6.387, 0.903], [2.555, 1.278, 0.903], [2.555, 3.832, 0.903], [1.278, 3.832, 1.807], [1.278, 6.387, 1.807], [1.278, 1.278, 1.807], [3.832, 3.832, 1.807], [3.832, 6.387, 1.807], [3.832, 1.278, 1.807], [1.278, 5.11, 2.71], [1.278, 7.665, 2.71], [1.278, 2.555, 2.71], [3.832, 5.11, 2.71], [3.832, 7.665, 2.71], [3.832, 2.555, 2.71], [2.556, 2.555, 3.606], [2.558, 5.115, 3.606], [2.556, -0.004, 3.61], [0.001, 2.554, 3.604], [-0.002, 5.114, 3.609], [0.001, -0.001, 3.608], [2.553, 3.838, 4.505], [5.112, 3.834, 4.504], [2.556, 1.271, 4.509], [0.001, 1.273, 4.512], [5.111, 6.392, 4.521], [2.555, 6.389, 4.526], [1.277, 3.83, 5.392], [3.835, 3.833, 5.39], [1.281, 1.277, 5.403], [3.832, 1.274, 5.406], [1.275, 6.39, 5.421], [3.836, 6.388, 5.425], [1.278, 2.569, 6.282], [3.832, 2.553, 6.278], [3.832, 5.101, 6.311], [1.278, 5.098, 6.318], [1.28, 0.003, 6.337], [3.832, 0.009, 6.342], [5.105, 2.544, 7.188], [2.563, 2.544, 7.191], [2.554, 5.063, 7.21], [0.001, 5.066, 7.202], [2.536, 0.04, 7.25], [0.022, 0.043, 7.251], [2.597, 3.806, 8.11], [2.53, 1.33, 8.113], [5.073, 3.811, 8.107], [0.026, 1.336, 8.113], [2.56, 6.368, 8.148], [5.114, 6.364, 8.142], [1.279, 6.208, 8.944], [3.834, 3.757, 8.95], [3.838, 6.314, 9.064], [1.279, 2.634, 9.354], [3.834, 1.086, 9.499], [0.056, 4.953, 10.299], [2.528, 4.955, 10.3], [3.84, 3.03, 10.821], [3.841, 6.956, 11.01], [1.286, 7.021, 11.129], [5.086, 1.246, 11.741], [2.591, 1.247, 11.742], [3.838, 5.011, 12.466], [1.283, 5.051, 12.532], [2.57, 6.973, 13.241], [-0.005, 6.972, 13.241], [2.536, 3.142, 13.121], [0.027, 3.142, 13.121], [3.837, 1.232, 13.872], [1.283, 1.24, 13.958], [2.502, 5.053, 14.665], [0.059, 5.054, 14.666], [3.837, 6.981, 15.466], [1.282, 3.141, 15.438], [3.836, 3.135, 15.369], [1.282, 6.978, 15.464], [0.057, 1.23, 16.235], [2.506, 1.23, 16.235], [1.281, 5.047, 16.942], [3.835, 5.048, 16.98], [0.006, 6.97, 17.685], [2.559, 6.971, 17.687], [-0.001, 3.137, 17.683], [2.564, 3.135, 17.685], [1.28, 1.226, 18.376], [3.838, 1.222, 18.476], [5.035, 5.052, 19.136], [2.634, 5.053, 19.131], [1.284, 6.916, 19.942], [3.844, 3.143, 19.968], [1.28, 3.21, 19.941], [3.843, 6.962, 19.934], [2.537, 1.246, 20.633], [5.144, 1.222, 20.652]]}, "structure_relaxed_in_r2scan": {"lattice_angstrom": [[5.11, 0.0, 0.0], [0.0, 7.665, 0.0], [-0.028, -0.222, 33.462]], "species": ["Ti", "Ni", "Ni", "Ni", "Ni", "Ni", "Ni", "Ni", "Ti", "B", "Ti", "Ti", "Ni", "N", "N", "N", "N", "B", "B", "B", "B", "B", "B", "N", "N", "N", "N", "N", "N", "B", "B", "B", "B", "B", "B", "N", "N", "N", "N", "N", "N", "B", "B", "B", "B", "B", "B", "N", "N", "N", "N", "N", "N", "B", "B", "B", "B", "B", "B", "N", "N", "N", "N", "N", "N", "B", "B", "B", "B", "B", "B", "N", "N", "N", "N", "N", "N", "B", "B", "B", "B", "B", "B", "N", "N", "N", "N", "N", "N", "B", "B", "B", "B", "B", "B", "N", "N", "N", "N", "N", "N", "B", "B", "B", "B", "B", "B", "N", "N", "N", "N", "N", "N", "B", "B", "B", "B", "B", "B", "N", "N", "N", "N", "N", "N", "B", "B", "B", "Ti", "Ti", "Ni", "Ni", "Ni", "Ni", "Ti", "Ni", "Ni", "Ti", "Ni", "Ni", "Ni", "Ni", "Ni", "Ni", "Ti", "Ni", "Ni", "Ti", "Ni", "Ti", "Ni", "Ni", "Ni", "Ti", "Ni", "Ni", "Ni", "Ni", "Ni", "Ni", "Ti", "Ni", "Ni", "Ti", "Ni", "Ti", "Ni", "Ni", "Ni"], "cartesian_positions_angstrom": [[3.838, 5.264, -11.93], [1.306, 5.342, -11.742], [2.639, 7.304, -11.265], [0.123, 3.338, -11.21], [0.024, 7.255, -11.191], [2.511, 3.366, -11.164], [3.871, 1.516, -10.839], [4.926, 5.288, -9.753], [1.299, 1.144, -9.796], [3.913, 0.169, -9.551], [2.337, 5.955, -9.265], [3.831, 3.126, -9.079], [1.285, 3.222, -8.906], [1.332, 0.004, -8.188], [3.835, -0.007, -8.162], [3.802, 4.952, -8.13], [1.242, 5.012, -8.036], [0.037, 7.634, -7.325], [2.559, 0.029, -7.29], [5.081, 5.082, -7.215], [2.541, 5.059, -7.165], [4.932, 2.575, -7.169], [2.737, 2.577, -7.165], [0.005, 1.279, -6.366], [5.106, 6.382, -6.348], [2.573, 1.289, -6.345], [2.563, 6.386, -6.323], [5.091, 3.82, -6.274], [2.56, 3.817, -6.266], [1.282, 1.289, -5.454], [1.275, 6.39, -5.437], [3.836, 6.396, -5.433], [3.843, 1.265, -5.424], [1.269, 3.813, -5.398], [3.835, 3.834, -5.366], [1.278, 0.009, -4.537], [3.836, -0.0, -4.518], [1.278, 5.108, -4.519], [1.272, 2.542, -4.509], [3.833, 5.12, -4.502], [3.835, 2.542, -4.501], [2.551, 0.002, -3.622], [2.553, 2.548, -3.61], [2.551, 5.115, -3.612], [5.117, 0.002, -3.621], [5.11, 2.549, -3.607], [5.115, 5.115, -3.613], [2.555, 1.278, -2.71], [2.555, 3.832, -2.71], [2.555, 6.387, -2.71], [5.11, 1.278, -2.71], [5.11, 3.832, -2.71], [5.11, 6.387, -2.71], [3.832, 6.387, -1.807], [3.832, 1.278, -1.807], [3.832, 3.832, -1.807], [1.278, 6.387, -1.807], [1.278, 1.278, -1.807], [1.278, 3.832, -1.807], [3.832, 7.665, -0.903], [3.832, 2.555, -0.903], [3.832, 5.11, -0.903], [1.278, 7.665, -0.903], [1.278, 2.555, -0.903], [1.278, 5.11, -0.903], [0.0, 5.11, 0.0], [0.0, 0.0, 0.0], [0.0, 2.555, 0.0], [2.555, 5.11, 0.0], [2.555, 0.0, 0.0], [2.555, 2.555, 0.0], [0.0, 6.387, 0.903], [0.0, 1.278, 0.903], [0.0, 3.832, 0.903], [2.555, 6.387, 0.903], [2.555, 1.278, 0.903], [2.555, 3.832, 0.903], [1.278, 3.832, 1.807], [1.278, 6.387, 1.807], [1.278, 1.278, 1.807], [3.832, 3.832, 1.807], [3.832, 6.387, 1.807], [3.832, 1.278, 1.807], [1.278, 5.11, 2.71], [1.278, 7.665, 2.71], [1.278, 2.555, 2.71], [3.832, 5.11, 2.71], [3.832, 7.665, 2.71], [3.832, 2.555, 2.71], [2.555, 2.554, 3.61], [2.555, 5.11, 3.612], [2.554, 0.0, 3.611], [-0.0, 2.552, 3.61], [-0.0, 5.109, 3.612], [0.001, 0.004, 3.612], [2.555, 3.836, 4.51], [5.11, 3.833, 4.509], [2.554, 1.271, 4.512], [0.0, 1.272, 4.517], [5.11, 6.393, 4.519], [2.556, 6.391, 4.522], [1.277, 3.828, 5.405], [3.832, 3.829, 5.402], [1.279, 1.276, 5.415], [3.831, 1.269, 5.414], [1.277, 6.392, 5.422], [3.834, 6.396, 5.431], [1.278, 2.56, 6.29], [3.833, 2.545, 6.279], [3.832, 5.11, 6.319], [1.279, 5.106, 6.32], [1.277, -0.001, 6.342], [3.832, 0.006, 6.359], [5.092, 2.542, 7.191], [2.574, 2.541, 7.19], [2.549, 5.065, 7.212], [0.007, 5.066, 7.21], [2.532, 0.048, 7.266], [0.022, 0.047, 7.265], [2.596, 3.802, 8.097], [2.53, 1.333, 8.13], [5.07, 3.804, 8.097], [0.026, 1.333, 8.13], [2.547, 6.366, 8.161], [5.116, 6.365, 8.16], [1.276, 6.166, 8.953], [3.833, 3.827, 8.961], [3.832, 6.295, 9.092], [1.279, 2.656, 9.318], [3.835, 1.16, 9.551], [0.033, 5.019, 10.354], [2.547, 5.018, 10.356], [3.842, 3.098, 10.854], [3.841, 6.997, 11.029], [1.287, 7.046, 11.203], [5.103, 1.29, 11.77], [2.579, 1.29, 11.772], [3.84, 5.058, 12.546], [1.286, 5.091, 12.577], [2.575, 7.015, 13.282], [-0.003, 7.015, 13.281], [2.544, 3.182, 13.168], [0.026, 3.182, 13.167], [3.841, 1.268, 13.932], [1.286, 1.279, 14.012], [2.511, 5.093, 14.719], [0.06, 5.093, 14.719], [3.84, 7.016, 15.514], [1.285, 3.179, 15.485], [3.84, 3.176, 15.418], [1.286, 7.017, 15.511], [0.05, 1.266, 16.274], [2.52, 1.266, 16.276], [1.285, 5.086, 16.998], [3.839, 5.089, 17.022], [0.008, 7.007, 17.737], [2.563, 7.009, 17.74], [0.001, 3.176, 17.726], [2.57, 3.175, 17.729], [1.284, 1.262, 18.418], [3.843, 1.26, 18.523], [5.048, 5.092, 19.191], [2.627, 5.092, 19.195], [1.287, 6.968, 19.996], [3.849, 3.186, 20.01], [1.283, 3.232, 19.982], [3.845, 6.999, 19.991], [2.55, 1.291, 20.673], [5.144, 1.256, 20.692]]}}], "notes_on_the_results": {"notes": ["the search could add or remove atoms at the chemical potentials given, as if from a reservoir, and the interface energy includes what that gained; had the two crystals been their only source, with pure elements left over, the same cells would give 4.45 J/m², or less if those elements reacted in turn"]}, "run_times": ["structure search with the learned potential PET-MAD (169 atoms): 1,253 s on 16 vCPUs (AMD EPYC).", "r²SCAN relaxation in our DFT code (169 atoms): 538 s on 16 vCPUs (AMD EPYC).", "r²SCAN single point in our DFT code (169 atoms): 1,209 s on 16 vCPUs (AMD EPYC)."]}